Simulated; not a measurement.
{"formula": "UPu2F8", "space_group": "C2/m", "property": "magnetic ground state among collinear orders", "method": {"name": "r²SCAN+U (U = 1 eV on uranium and 1 eV on Pu)", "program": "dft", "known_error": "Our tests don't give its error for the magnetic order of a compound of Np or Pu, and it can choose the wrong order, or give one to a crystal that really has none."}, "notes": ["The moments are spins alone, and a site's is that within a sphere whose radius is about 0.4 of its atom's shortest bond.", "The values with spin–orbit coupling rest on a further run, with no atom moved and the spins started along c. All the others leave it out. A small change in an actinide's spin doesn't show that the coupling matters little.", "The polarisation is averaged over about 0.1 eV.", "The moments on uranium and plutonium are the spins alone, without the orbital moment, which opposes the spin and is usually as large or larger. The real moments on uranium and plutonium, and their order, may be quite different, and in many such metals they vanish. With five 5f electrons plutonium's real moment is about 1 μB at most, and with six it is zero, so a larger spin here doesn't mean a larger real moment."], "caution": "Some of these results are doubtful; see the notes after them.", "structure": {"cell": {"a": 13.591, "b": 4.146, "c": 7.258, "beta": 100.45}, "sites": [["U", "2a", 0, 0, 0], ["Pu", "4i", 0.2399, 0, 0.74], ["F", "4i", 0.0677, 0, 0.7319], ["F", "4i", 0.1938, 0, 0.0674], ["F", "4i", 0.2925, 0, 0.4326], ["F", "4i", 0.4219, 0, 0.8615]], "relaxed_in": "r²SCAN+U (U = 1 eV on uranium and 1 eV on Pu)", "starting_structure": "a calculated one from the Alexandria database"}, "values": {"magnetic_order": "ferromagnetic", "kind_of_order_is_decided_in_this_method": false, "net_moment_μB_per_formula_unit": 14.0, "magnetisation_T": 0.81, "site_moments_μB": {"U": 2.47, "Pu": 4.77}, "spin_polarisation_at_fermi_level_percent": 100, "whole_band_gap_of_the_insulating_spin_eV": 7.45, "with_spin_orbit": {"sizes_of_spin_moments_μB": {"U": 2.38, "Pu": 4.62}, "net_spin_moment_μB_per_formula_unit": 13.64}, "without_it_on_the_same_k_points": {"sizes_of_spin_moments_μB": {"U": 2.47, "Pu": 4.77}, "net_spin_moment_μB_per_formula_unit": 14.0}, "list_of_orders": [{"order": "parallel spins", "energy_meV_per_magnetic_atom": 0}, {"order": "spins opposed in none of the Pu–U pairs at 4.05 Å, all of the Pu–Pu pairs at 4.11 Å and none of the Pu–U pairs at 4.23 Å", "energy_meV_per_magnetic_atom": 0.7}, {"order": "spins opposed in none of the Pu–U pairs at 4.05 Å, none of the Pu–Pu pairs at 4.11 Å and all of the Pu–U pairs at 4.23 Å", "energy_meV_per_magnetic_atom": 1.8}, {"order": "spins opposed in all of the Pu–U pairs at 4.05 Å, none of the Pu–Pu pairs at 4.11 Å and none of the Pu–U pairs at 4.23 Å", "energy_meV_per_magnetic_atom": 2.3}, {"order": "Pu opposed to U (spins opposed in all of the Pu–U pairs at 4.05 Å, none of the Pu–Pu pairs at 4.11 Å and all of the Pu–U pairs at 4.23 Å)", "energy_meV_per_magnetic_atom": 3.5}]}, "ground_state": {"method": "r²SCAN+U", "program": "dft", "energy_above_hull_meV_per_atom": 141}, "notes_on_the_results": {"notes": ["By their coarse meshes of k-points, the list's energies can be several meV off.", "The lowest calculated mixture of competing phases rests on the fitted energy of U, with which that metal's compounds can be off by 1 eV for each of its atoms. Alloys and other metal-rich compounds of U are left out in r²SCAN+U, and one of them might lower the mixture.", "The magnetic order is undecided, since the lowest states are too close to rank with confidence. One of them has opposed spins and no net moment, and the values are for another.", "This is the lowest state found from 13 collinear starts. The list's distances and energies, per U or Pu atom, are from rougher runs with fewer k-points, on the structure relaxed from parallel spins. With the full k-points, and relaxed only where that promised a gain, the best other state lies 0.7 meV per U or Pu atom higher. The list leaves out further states, from +2.7 up.", "The electrons with a U may settle in several states, and this is the lowest that a search found in this cell.", "The ground state's Fermi level lies about 0.1 eV above a gap of about 0.8 eV, with 1 electron between them for every 11 atoms. It is a half-metal, with its gap in the minority spin.", "The crystal comes out as a metal with its U, which suits insulators: a U favours moments, and an order of charges or orbitals that would open a gap can be missed."]}}